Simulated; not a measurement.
{"material": "Cr(110) on VC(110) (rock salt structure)", "family": "metal films on conducting carbides and nitrides", "design": {"metal": "Cr(110)", "substrate": "VC(110)"}, "interface": "Cr(110) on VC(110) (rock salt structure)", "metal_structure": "bcc", "model": "A clean film on a clean face, at 0 K. It is strained to a common cell with at least six of its atoms to a layer, and never to a smaller one or a multiple of that, even where the two lattices match, so it usually meets the face at many different sites. The work of adhesion is the work to part them, or twice the metal's surface energy if that is less. The contact angle follows from it by the Young–Dupré equation.", "method": "r²SCAN+rVV10 with PAW at 450 eV, in our DFT code. The learned potential PET-MAD searched for the face's reconstruction and the film's placing, and DFT relaxed the lowest that it found, with the ceramic's lower half held and the film's outer layers rigid. There is no dipole correction. The ceramic's surface energy is that of the lowest reconstruction that PET-MAD found in short searches of the face's smallest cell and of larger ones, by r²SCAN+rVV10 in our DFT code, with its own PAW datasets and a smooth cutoff centred on 390 eV. It was relaxed on the slab's top, and the underside's share was taken off, so that the value is for a slab with it on both faces. A longer search might lower it. Each material's crystal, the ceramic's surface energy, the metal's and an insulator's band edges were calculated once beforehand, and aren't among this design's timed runs. The crystals and edges are from our DFT code, and a surface energy whose method isn't given above is from our DFT code.", "check_against_measurements": {"summary": "The work of adhesion was compared with published wetting, mostly read at second hand (Samsonov 1980, Xiao 1996, Nicholas 1998, Frage 2002, and others). Nearly all is of liquid drops, whose works were divided by 0.78, the median ratio of the liquids' measured tensions to the calculated surface energies. Only six pairs on these crystals were scored, too few for a verdict. Changes between Ag, Cu, Co and Ni on TiN were 0.89 J/m² off, against 1.68 for predicting none. The one change of substrate was 2.7 J/m² off, against a single doubtful angle for Co on ZrN, so the least change is supported only for a change of metal. On TiN and TiC, Ag, Cu, Co and Sn came out 0.5 to 1.2 J/m² too high. Pairs that reacted in the laboratory or were disputed were left out, though some are allowed here, such as Co on TiC. The angle was not scored, and the height is unchecked. Those six are all on the rock salt structure. Two that were found later, Cu on Mo₂C and Ag on Ti₂SnC, were missed by 0.1 and 0.2 J/m². The second was calculated to wet fully, so its value is just twice silver's surface energy. The other structures are unchecked, as are films of Sb, Bi and compounds.", "properties": {"work of adhesion": {"bar": "missed, with an error in a change of 1.30 J/m² where at most 0.45 was allowed, on 4 independent changes where 8 were needed", "least_change_taken_as_resolved": "1.5 J/m²"}}}, "warnings": ["This method makes chromium far too magnetic, with 2.4 to 2.8 μB inside test films and a lattice constant of 2.945 Å in our DFT code, and 2.7 μB and 2.950 Å for the crystal in VASP, against a measured 0.62 μB and 2.884 Å (as quoted by Harris-Lee et al. 2021, arXiv:2103.02532). Held nonmagnetic, in cells of other strains, its surface energy was a quarter higher, and its work to part about 0.1 J/m² higher on three oxides and 1.0 higher on one nitride. So its values needn't be real chromium's.", "The pair was screened for reactions by a potential with no spin, which can miss this metal's."], "caution": "Some of these results are doubtful; see the notes after them.", "work_of_adhesion_J_per_m2": null, "work_to_part_J_per_m2": null, "work_to_part_before_sides_relax_J_per_m2": null, "work_to_part_by_PET_MAD_J_per_m2": null, "given_back_as_sides_relax_J_per_m2": null, "contact_angle_degrees": null, "metal_surface_energy_J_per_m2": 3.13, "ceramic_surface_energy_mean_of_both_faces_J_per_m2": 3.3, "first_layer_above_highest_ceramic_atom_angstrom": 1.47, "first_layer_to_nearest_ceramic_atom": {"Cr–C": {"least_angstrom": 2.05, "mean_angstrom": 2.25, "film_atoms": 6, "film_atoms_near_the_least": 5, "near_means_within_angstrom": 0.35}, "Cr–V": {"least_angstrom": 2.37, "mean_angstrom": 2.6, "film_atoms": 6, "film_atoms_near_the_least": 5, "near_means_within_angstrom": 0.35}}, "in_the_top_angstrom_of_a_cell_of_the_bare_face": "1 C and 1 V, for the reconstruction under the film", "area_angstrom2": 36.3, "film_principal_strains": [-0.0064, -0.0064], "angle_as_laid_between_film_shortest_in_plane_bond_and_face_shortest_repeat_degrees": 15.8, "k_mesh": [5, 4, 1], "structure_relaxed_by_PET_MAD": {"cell_angstrom": [[2.926, 4.138, 0.0], [-5.852, 4.138, 0.0], [0.0, 0.0, 26.172]], "elements": ["C", "C", "C", "V", "V", "V", "C", "C", "C", "V", "V", "V", "C", "C", "C", "V", "V", "V", "C", "C", "C", "V", "V", "V", "C", "C", "C", "V", "V", "V", "C", "C", "C", "V", "V", "V", "Cr", "Cr", "Cr", "Cr", "Cr", "Cr", "Cr", "Cr", "Cr", "Cr", "Cr", "Cr", "Cr", "Cr", "Cr", "Cr", "Cr", "Cr", "Cr", "Cr", "Cr", "Cr", "Cr", "Cr"], "positions_angstrom": [[-2.925, 6.21, 5.5], [0.002, 2.072, 5.5], [-2.925, 2.072, 5.5], [-2.925, 4.139, 5.727], [-5.851, 4.139, 5.727], [0.001, 4.139, 5.727], [-1.462, 4.14, 6.979], [-4.389, 4.14, 6.979], [1.464, 4.14, 6.979], [-1.462, 6.209, 6.954], [-4.388, 6.209, 6.954], [-1.462, 2.07, 6.954], [-2.926, 6.207, 8.469], [-0.0, 2.069, 8.469], [-2.926, 2.069, 8.469], [-2.926, 4.138, 8.469], [0.0, 0.0, 8.469], [-0.0, 4.138, 8.469], [-1.458, 4.138, 9.95], [-4.402, 4.139, 9.955], [1.478, 4.134, 9.957], [-1.469, 6.227, 9.896], [1.457, 2.059, 9.918], [-1.458, 2.06, 9.912], [-2.947, 6.202, 11.369], [0.005, 2.06, 11.401], [-2.933, 2.081, 11.372], [-2.918, 4.14, 11.385], [-5.902, 4.134, 11.459], [0.024, 4.142, 11.464], [-1.393, 4.169, 12.921], [-4.375, 4.034, 13.314], [1.491, 4.203, 13.156], [-1.485, 6.165, 12.633], [-4.382, 6.182, 12.706], [-1.481, 2.167, 12.661], [0.424, 8.66, 14.485], [-3.2, 7.376, 14.567], [1.613, 5.678, 14.825], [-0.013, 3.837, 14.401], [-0.888, 6.737, 14.828], [-1.855, 9.384, 14.849], [-0.452, 5.196, 16.604], [-1.373, 7.993, 16.706], [-2.355, 10.805, 16.643], [1.098, 7.308, 16.621], [-2.832, 5.922, 16.635], [-3.842, 8.646, 16.679], [0.565, 8.673, 18.589], [-3.336, 7.294, 18.589], [1.541, 5.914, 18.589], [0.078, 3.845, 18.59], [-0.898, 6.604, 18.59], [-1.873, 9.363, 18.59], [-0.41, 5.225, 20.672], [-1.386, 7.984, 20.672], [-2.361, 10.742, 20.672], [1.053, 7.294, 20.672], [-2.848, 5.914, 20.672], [-3.824, 8.673, 20.672]]}, "structure_relaxed_by_DFT": {"cell_angstrom": [[2.926, 4.138, 0.0], [-5.852, 4.138, 0.0], [0.0, 0.0, 26.172]], "elements": ["C", "C", "C", "V", "V", "V", "C", "C", "C", "V", "V", "V", "C", "C", "C", "V", "V", "V", "C", "C", "C", "V", "V", "V", "C", "C", "C", "V", "V", "V", "C", "C", "C", "V", "V", "V", "Cr", "Cr", "Cr", "Cr", "Cr", "Cr", "Cr", "Cr", "Cr", "Cr", "Cr", "Cr", "Cr", "Cr", "Cr", "Cr", "Cr", "Cr", "Cr", "Cr", "Cr", "Cr", "Cr", "Cr"], "positions_angstrom": [[-2.925, 6.21, 5.5], [0.002, 2.072, 5.5], [-2.925, 2.072, 5.5], [-2.925, 4.139, 5.727], [-5.851, 4.139, 5.727], [0.001, 4.139, 5.727], [-1.462, 4.14, 6.979], [-4.389, 4.14, 6.979], [1.464, 4.14, 6.979], [-1.462, 6.209, 6.954], [-4.388, 6.209, 6.954], [-1.462, 2.07, 6.954], [-2.926, 6.207, 8.469], [0.0, 2.069, 8.469], [-2.926, 2.069, 8.469], [-2.926, 4.138, 8.469], [0.0, 0.0, 8.469], [0.0, 4.138, 8.469], [-1.472, 4.134, 9.927], [-4.39, 4.138, 9.926], [1.473, 4.14, 9.93], [-1.46, 6.213, 9.905], [1.466, 2.062, 9.907], [-1.464, 2.07, 9.924], [-2.928, 6.206, 11.364], [0.006, 2.056, 11.395], [-2.94, 2.08, 11.38], [-2.928, 4.144, 11.391], [-5.884, 4.131, 11.401], [-0.005, 4.137, 11.431], [-1.422, 4.177, 12.931], [-4.361, 4.118, 13.282], [1.468, 4.1, 12.944], [-1.482, 6.199, 12.638], [-4.371, 6.206, 12.654], [-1.48, 2.087, 12.662], [0.471, 8.87, 14.616], [-3.22, 7.624, 14.588], [1.581, 6.159, 15.026], [0.062, 4.107, 14.472], [-0.85, 6.908, 14.897], [-1.864, 9.57, 14.92], [-0.414, 5.454, 16.867], [-1.36, 8.239, 16.914], [-2.308, 11.029, 16.876], [1.086, 7.574, 16.887], [-2.825, 6.175, 16.857], [-3.81, 8.904, 16.897], [0.592, 8.93, 18.974], [-3.31, 7.551, 18.974], [1.567, 6.172, 18.974], [0.104, 4.102, 18.974], [-0.871, 6.861, 18.974], [-1.847, 9.62, 18.974], [-0.384, 5.482, 21.056], [-1.359, 8.241, 21.056], [-2.334, 11.0, 21.056], [1.08, 7.551, 21.056], [-2.822, 6.172, 21.056], [-3.798, 8.93, 21.056]]}, "notes_on_the_results": {"warnings": ["The ceramic's top, from which the height is taken, is at its highest C, and 0.39 Å above the bare face's. Of the atoms in its outer 1 Å, 1 of 3 C has risen by 0.39 Å. The rest have kept their heights within 0.1 Å.", "The film wasn't laid on the reconstruction whose surface energy is given, but on a costlier one. On the lower one its height, its structure and any barrier could differ a good deal."], "why_null": "Values of work_of_adhesion_J_per_m2, work_to_part_J_per_m2, work_to_part_before_sides_relax_J_per_m2, work_to_part_by_PET_MAD_J_per_m2, given_back_as_sides_relax_J_per_m2 and contact_angle_degrees that aren't known to be sound are left out."}, "run_times": ["search of a film's placings with PET-MAD (60 atoms): 51 s on 16 vCPUs (AMD EPYC).", "r²SCAN+rVV10 relaxation of a slab in our DFT code, 6 runs (24 to 60 atoms): 38 to 1,159 s each on 16 vCPUs (AMD EPYC, Intel Xeon)."]}